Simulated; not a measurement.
{"formula": "C3S8", "space_group": "P-1", "property": "effective masses", "method": {"name": "r²SCAN+rVV10 without spin–orbit coupling or phonons, as the bare bands' conductivity masses, averaged over each edge's carriers at 300 K", "program": "The DFT code and BoltzTraP2 26.3.1", "known_error": "We have no test on crystals of molecules, whose masses depend strongly on the functional, and whose real carriers often hop as small polarons."}, "notes": ["A carrier's mass is the harmonic mean over directions.", "The distance to the next band is the least at one k-point, among the states within 0.1 eV of the edge.", "Coordinates of k are in the reciprocal axes of the conventional cell."], "caution": "The crystal's structure or ground state is in some doubt; see the notes after the results.", "structure": {"cell": {"a": 4.321, "b": 9.102, "c": 11.715, "alpha": 101.72, "beta": 96.02, "gamma": 92.89}, "sites": [["C", "2i", 0.1416, 0.4694, 0.3116], ["C", "2i", 0.1775, 0.2923, 0.6795], ["C", "2i", 0.2125, 0.3624, 0.7952], ["S", "2i", 0.0265, 0.528, 0.8289], ["S", "2i", 0.0526, 0.6219, 0.4148], ["S", "2i", 0.108, 0.9545, 0.663], ["S", "2i", 0.1829, 0.1204, 0.9366], ["S", "2i", 0.3366, 0.9405, 0.8245], ["S", "2i", 0.3532, 0.13, 0.6163], ["S", "2i", 0.3628, 0.338, 0.3442], ["S", "2i", 0.4363, 0.3062, 0.9108]], "relaxed_in": "r²SCAN+rVV10", "starting_structure": "a measured one from the Crystallography Open Database"}, "values": {"electron_mass_mₑ": 2.1, "electron_masses_by_direction_mₑ": {"at 5° from a": 1.1, "at 14° from [01−1]": 2.3, "at 7° from [111]": 8.6}, "electron_density_of_states_mass_mₑ": 2.7, "effective_density_of_conduction_states_at_300_K_per_cm3": 1.1e+20, "conduction_bottom_at": "near k = (0.01, −0.39, 0.56)", "distance_to_the_next_conduction_band_eV": 0.18, "hole_mass_mₑ": 1.5, "hole_masses_by_direction_mₑ": {"at 6° from [1−10]": 0.66, "at 34° from [10−1]": 3.0, "at 23° from [101]": 6.0}, "hole_density_of_states_mass_mₑ": 2.2, "effective_density_of_valence_states_at_300_K_per_cm3": 8.2e+19, "valence_top_at": "zone-boundary point k = (0.5, 0, −0.5)", "distance_to_the_next_valence_band_eV": 0.13}, "ground_state": {"method": "r²SCAN+rVV10", "program": "dft", "energy_above_hull_meV_per_atom": 226, "magnetic_order": "none"}, "notes_on_the_results": {"notes": ["The remaining notes are on the crystal's structure and ground state.", "In our tests on crystals of molecules, so narrow a gap in r²SCAN+rVV10 was typically 25 to 40% narrower than HSE06's, which may itself be too narrow."]}, "run_times": {"this_property": ["r²SCAN+rVV10 single point with band energies, 6 runs (22 atoms, 24 k-points): from 7 s (bands at 1 k-point) to 37 s (bands at 320 k-points) on 16 vCPUs, summing to 2.2 min.", "BoltzTraP2, band interpolation and Boltzmann transport (22 atoms, 6 bands, 593 irreducible k-points): 6 s on 4 vCPUs (Intel Xeon).", "Together these used 35 vCPU-minutes."]}}